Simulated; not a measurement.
{"formula": "FeSn2", "space_group": "I4/mcm", "property": "Bader charges", "method": {"name": "r²SCAN, with Bader's analysis of the density", "program": "our DFT code", "known_error": "In our tests on over 100 crystals, our DFT code's and VASP's mean charges of an element differed by 0.01 e in the median, and by about 0.3 e at most, in perchlorates, where our DFT code's match a calculation with all the electrons."}, "notes": ["A Bader charge is not an oxidation state: in a salt it's usually smaller, and in an alloy it also counts how the atoms share the space.", "Our own script averages the atoms' charges, and gives any maximum of the density on a bond between two like atoms of a non-metal or metalloid to those atoms.", "Electrons between the atoms, as in an electride, count as an atom's unless the density has a maximum there.", "The values leave out spin–orbit coupling.", "The remaining notes are on the crystal's structure and ground state.", "r²SCAN puts the magnetic metals Cr, Fe and Co too low in energy beside many of their compounds, so one that has been made can seem unstable, most of all where that element is among its competing phases. r²SCAN puts grey tin, the reference for Sn, about 0.1 eV per atom too far below white tin, the metal (against the real difference in Mehl et al., arXiv:2010.07168). So a metal's formation energy can be about 0.1 eV too high for each Sn atom, as our fit to measured intermetallics also finds, with a wide scatter. That changes its energy above the hull only where elemental Sn is a competing phase.", "r²SCAN can give a metal moments that are too large, or that the real one lacks, and can choose the wrong order."], "structure": {"cell": {"a": 6.589, "c": 5.311}, "sites": [["Fe", "4a", 0, 0, 0.25], ["Sn", "8h", 0.1611, 0.6611, 0]], "relaxed_in": "r²SCAN", "starting_structure": "a measured one from the Crystallography Open Database"}, "values": {"mean_charges_e": {"Fe": -0.04, "Sn": 0.02}, "mean_basin_volumes_Å3": {"Fe": 13.9, "Sn": 21.9}}, "ground_state": {"method": "r²SCAN", "program": "our DFT code", "energy_above_hull_meV_per_atom": 124, "magnetic_order": "antiferromagnetic"}, "run_times": {"this_property": ["Our DFT code, r²SCAN single point with Bader charges (12 atoms, 384 k-points, spin-polarised): 33 s on 16 vCPUs (AMD EPYC)."]}}